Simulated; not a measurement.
{"step": "Ti(CH3)2Cl2* + H* → Ti(CH3)Cl2* + CH4*", "face": "Al₃Ti(110)", "about": "Part of a network of reactions for the thermal atomic layer deposition of Al3Ti on itself. The slab was cut from the crystal at rev-vdW-DF2's lattice (a = 3.833, c = 8.610 Å), and is 8.1 Å thick, with its lowest 57% of atoms held and Al outermost. In rev-vdW-DF2 it had the lowest surface energy of 23 endings of 9 low-index faces that aren't polar, each in its smallest cell, at chemical potentials midway between those of the film's equilibria with its two neighbouring solids. In rev-vdW-DF2's tests of this slab with Cl, CO and an adatom, a finer k-mesh than the energies' moved an energy of adsorption by up to 0.03 eV (1.9%), a wider cell (where the site was the same) by 0.007 eV (0.5%), and more held layers by 0.07 eV (4.5%), where the percentages are of those energies' mean size.", "method": "Plane-wave PAW DFT in our DFT code. rev-vdW-DF2 made the structures and vibrations, from starts that learned potentials proposed, and r²SCAN+rVV10, optB88-vdW and RPBE are single points on those structures. optB88-vdW is close kin to rev-vdW-DF2, so their agreement shows little, and RPBE has no dispersion, so it binds large fragments too weakly. A star marks what is adsorbed. Each fragment is alone in its cell on a clean face, where a film that grows is crowded and rough. Energies are electronic, with no zero-point energy unless they say so. The slab is Al66Ti18, with its lowest 48 atoms held, in a cell of 1.40 nm² by 25 Å, with a dipole correction. Its k-mesh is 2×2 shifted for structures and 3×3 shifted for energies, which are extrapolated from a Gaussian smearing of 0.2 eV. Each energy had a search for lower electronic states. rev-vdW-DF2's also tested for a magnet, and the other methods have spin only where it found one. Wavenumbers are with the slab held still, so by the reduced mass the stretch of a bond to one of its atoms is too low, by up to about half where that atom is much the lighter. Reactants and products are each at their lowest found, and apart, from runs that aren't among those timed here. Atoms count as bonded within 1.22 times the sum of their covalent radii plus 0.1 Å, and hollows of different stacking aren't told apart.", "search": "The learned potential PET-MAD began 18 scans and 40 guesses with the bonds half made, and refined the lowest, which it also tried at 24 other places. Another learned potential climbed from 32 copies of the lowest tops. DFT tried 2 of the lowest paths, and a lower one may exist. Moves between sites and conformers are taken to be faster than the step. One calculator jumped between all these structures, which is the likely cause of any warning on its trajectory's energy.", "known_errors": ["Against 15 barriers of small molecules on Ru, Rh, Ir and NiAl, derived from measurements (three are those of functionals that match molecular beams, one of them RPBE), the mean absolute error was 0.41 eV (46% of the mean size) in rev-vdW-DF2, 0.50 (55%) in r²SCAN+rVV10, 0.35 (39%) in optB88-vdW and 0.16 (18%) in RPBE. On average rev-vdW-DF2 put the 7 from the gas 0.56 eV (77%) too low, the 5 splittings on the surface 0.29 eV (31%) too low and the 3 recombinations 0.28 eV (22%) too high. In rev-vdW-DF2, 29 differences between them of over 0.2 eV (0.87 on average) were 58% off, and 86% had the right sign. So rev-vdW-DF2 missed our pass mark (0.2 eV and 25%, with differences under 50% off and 85% right in sign). RPBE met it. Trends between faces are barely tested. No measured case had a halogen, a precursor or a large ligand, or was on Mo or a silicide.", "In all 26 whole reactions that were checked against tabulated enthalpies (of metal halides, carbonyls and RuO₄), all four methods put the way from the gaseous precursor to the film too far uphill, by a mean 1.6 to 1.9 eV a molecule (47% to 57% of the mean size). Their spread doesn't show this error, and how it's shared among the steps is unknown.", "A random 162 steps were searched again on PET-MAD alone, about three times as hard and from another seed. In rev-vdW-DF2 its top was over 0.1 eV lower (about 14% of a typical barrier) in 24, and that much higher in 11. Only 10 of the lower ones were converged saddles that lead to the products, and those were at most 0.5 eV lower.", "As a test of the program alone, VASP made r²SCAN+rVV10 single points on the same structures for 1099 steps of smaller fragments without spin. Its barriers differed from our DFT code's by a mean 0.004 eV (0.6% of their mean size), and by at most 0.03."], "outcome": "The top is a saddle that was converged on DFT's forces, with a negative curvature along its mode. DFT relaxations from its two sides gave the structures before and after it. Those could stop at 0.05 eV/Å, so either may be a shelf and no true minimum.", "top_above_the_reactants_eV": {"rev-vdW-DF2": 0.97, "r²SCAN+rVV10": 1.01, "optB88-vdW": 0.96, "RPBE": 0.76, "range": "0.25 eV, 27% of their mean size (0.05 eV without RPBE)"}, "reaction_energy_eV": {"rev-vdW-DF2": -0.17, "r²SCAN+rVV10": -0.26, "optB88-vdW": -0.2, "RPBE": -0.65, "range": "0.48 eV, 150% of their mean size (0.09 eV without RPBE)", "signs": "agree"}, "rates": {"about": "By transition-state theory, at kT/h over the highest in free energy of the top and the two sides, with no tunnelling, diffusion or count of equivalent paths. Where two fragments meet, a constant is per site, and is to be multiplied by both coverages. The adsorbate's atoms vibrate harmonically on a rigid slab, with imaginary modes and those under 50 cm⁻¹ raised to that, which understates the entropy of what is loosely bound.", "°C": [200, 300, 400], "forward": {"rev-vdW-DF2_zero_point_change_to_the_top_eV": 0.0, "rev-vdW-DF2_prefactor_over_the_top_at_300_°C_per_s": "1.9e+13", "log10_rate_constant_per_s": {"rev-vdW-DF2": [3.0, 4.8, 6.1], "r²SCAN+rVV10": [2.6, 4.5, 5.8], "optB88-vdW": [3.1, 4.9, 6.2], "RPBE": [5.2, 6.7, 7.7], "range": [2.6, 2.2, 1.9], "range_without_RPBE": [0.5, 0.4, 0.4]}}, "backward": {"rev-vdW-DF2_zero_point_change_to_the_top_eV": -0.09, "rev-vdW-DF2_prefactor_over_the_top_at_300_°C_per_s": "6.5e+09", "log10_rate_constant_per_s": {"rev-vdW-DF2": [-1.3, 0.6, 1.9], "r²SCAN+rVV10": [-2.6, -0.5, 1.0], "optB88-vdW": [-1.4, 0.5, 1.8], "RPBE": [-4.2, -1.8, -0.1], "range": [2.9, 2.4, 2.0], "range_without_RPBE": [1.3, 1.1, 0.9]}}}, "in_rev-vdW-DF2": {"apart": {"Ti(CH3)2Cl2*": "Ti to 4 Al and 1 Ti; C to 1 Al (×2); Cl to 1 Al (×2)", "H*": "H to 2 Al and 1 Ti", "Ti(CH3)Cl2*": "Ti to 4 Al and 1 Ti; C to 1 Al; Cl to 1 Al (×2)", "CH4*": "no bond to the slab"}, "along_the_path": {"before": {"eV_against_the_top_on_the_structures_mesh": -0.22, "parting_Ti1–C6_Å": 2.19, "forming_C6–H12_Å": 2.14, "bonded": "Ti to 4 Al and 1 Ti; C to 1 Al; Cl to 1 Al (×2); H to 1 Al"}, "top": {"eV_against_the_top_on_the_structures_mesh": 0.0, "parting_Ti1–C6_Å": 2.33, "forming_C6–H12_Å": 1.53, "bonded": "Ti to 4 Al and 1 Ti; C to 1 Al; Cl to 1 Al (×2); H to 1 Al"}, "after": {"eV_against_the_top_on_the_structures_mesh": -1.08, "parting_Ti1–C6_Å": 4.6, "forming_C6–H12_Å": 1.1, "bonded": "Ti to 4 Al and 1 Ti; C to 1 Al; Cl to 1 Al (×2)"}}, "at_the_top": {"bonds_to_the_slab_Å": {"Ti1–Al(s)": [2.71, 2.8, 3.05, 3.18], "Ti1–Ti(s)": [2.9], "C2–Al(s)": [2.09], "Cl10–Al(s)": [2.31], "Cl11–Al(s)": [2.37], "H12–Al(s)": [1.9]}, "own_bonds_Å": {"Ti1–C2": 2.43, "Ti1–C6": 2.33, "Ti1–Cl10": 2.52, "Ti1–Cl11": 2.5, "Ti1–H12": 1.79}, "bader_charge_e": -1.64, "bader_charges_e": {"Ti1": 1.3, "C2": -0.72, "C6": -0.28, "Cl10": -0.79, "Cl11": -0.78}, "work_function_eV": {"clean": 4.3, "with_it": 4.36}, "d_band_centre_of_the_bonded_atoms_when_clean_eV": 1.23, "largest_move_of_a_slab_atom_Å": 0.19, "wavenumbers_cm-1": "848i 50 81 86 130 156 164 177 184 207 217 244 255 272 275 294 383 405 523 574 643 783 926 1165 1215 1352 1390 1394 1409 1578 2874 2905 2943 3000 3001 3046", "structure_Å": "Ti1 0.00 0.00 1.58; C2 1.65 -1.65 2.26; H3 1.57 -2.73 2.44; H4 1.04 -1.20 3.07; H5 2.68 -1.33 2.48; C6 -1.29 -0.89 3.30; H7 -0.82 -0.21 4.03; H8 -2.35 -0.63 3.20; H9 -1.19 -1.92 3.67; Cl10 -1.43 1.95 2.30; Cl11 1.84 1.51 2.35; H12 -1.03 -1.43 1.89; Ti(s) 0.23 0.26 -1.30; Al(s) 1.63 2.32 0.12; Al(s) -1.15 -1.93 0.06; Al(s) -1.13 2.39 0.06; Al(s) 1.60 -1.82 0.17"}}, "doubts": ["Some of these results are doubtful; see the notes after them."], "notes_on_the_results": {"doubts": ["Ti(CH3)Cl2* has a moment in r²SCAN+rVV10 that differs from rev-vdW-DF2's by over 2 μB, so that energy may include the slab's own magnetism."]}, "run_times": ["a search for a fragment's poses with the learned potential PET-MAD (95 atoms): 557 s on 16 vCPUs (AMD EPYC).", "a search for a step's saddles with the learned potential PET-MAD (96 atoms): 1,853 s on 16 vCPUs (AMD EPYC).", "rev-vdW-DF2 search for a saddle and its ends in our DFT code, with the learned potential PET-MAD choosing the steps (96 atoms): 605 s on 16 vCPUs (AMD EPYC).", "rev-vdW-DF2 relaxation of a slab in our DFT code (84 atoms): 22 s on 16 vCPUs (AMD EPYC).", "rev-vdW-DF2 single point on a slab in our DFT code, with a search for lower electronic states, 3 runs (84 to 96 atoms): 16 to 437 s each on 16 vCPUs (AMD EPYC, Intel Xeon).", "r²SCAN+rVV10 single point on a slab in our DFT code, with a search for lower electronic states, 2 runs (84 to 96 atoms): 87 to 134 s each on 16 vCPUs (AMD EPYC).", "optB88-vdW single point on a slab in our DFT code, with a search for lower electronic states, 2 runs (84 to 96 atoms): 23 to 45 s each on 16 vCPUs (AMD EPYC).", "RPBE single point on a slab in our DFT code, with a search for lower electronic states, 2 runs (84 to 96 atoms): 21 to 42 s each on 16 vCPUs (AMD EPYC).", "searches for saddles and their ends with a learned potential, and not DFT (96 atoms): 7 s on one shared H100.", "rev-vdW-DF2 force constants of an adsorbate by finite differences in our DFT code, 2 runs (96 atoms): 1,454 to 1,459 s each on 16 vCPUs (Intel Xeon)."]}